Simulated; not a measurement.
{"formula": "CsTeSe3", "space_group": "P2_1/c", "property": "point defect", "of": {"defect": "Se vacancy", "site": ["Se", "4e", 0.3469, 0.0059, 0.7095]}, "method": {"name": "DD-RSH-CAM supercell at one k-point, with the atoms held where r²SCAN+rVV10 left them after a search in PBEsol, and corrected for its size", "program": "VASP 6.6.1, with our DFT code for the band gap and the permittivities, and pydefect 0.10.1 for the correction", "known_error": "Seven anion vacancies' levels were 0.2 eV from measured ones on average."}, "notes": ["Charges from +2 to −2 were calculated, in a supercell of 60 atoms whose images lie 10.1 Å apart. There, at one mean-value k-point, away from Γ, VASP relaxed 19 defect structures with PBEsol, and then, with r²SCAN+rVV10, the best at each charge that the defect held. A relaxation stops, often at its first step in the second functional, once it is predicted to gain under 4 meV more in the first or 8 meV in the second, and that gain is counted. One that runs out of steps may have up to 50 meV left. The size correction (after Kumagai and Oba) uses a static permittivity of 8 to 23 by axis. Of three sites it is on the one that is lowest at a charge of 0, by 0.00 and 0.02 eV in PBEsol. Its other charges were started only there, and on another site its levels may differ.", "The remaining notes are on the crystal's structure and ground state.", "Without spin–orbit coupling, a narrow gap in r²SCAN+rVV10 of a compound of Sb, Te, Hg or Tl can be too wide as well as too narrow."], "caution": "Some of these results are doubtful; see the notes after them.", "values": {"host_band_gap_eV": 1.49, "stable_charges": null, "transition_levels": [{"charges": "0/-2", "above_valence_band_eV": null, "below_conduction_band_eV": null}]}, "structure": {"cell": {"a": 7.44, "b": 6.756, "c": 13.426, "beta": 95.66}, "sites": [["Cs", "4e", 0.1384, 0.1104, 0.3568], ["Te", "4e", 0.3762, 0.5663, 0.6246], ["Se", "4e", 0.1151, 0.5975, 0.4678], ["Se", "4e", 0.3469, 0.0059, 0.7095], ["Se", "4e", 0.4528, 0.1982, 0.5798]], "relaxed_in": "r²SCAN+rVV10", "starting_structure": "a calculated one from the Materials Project"}, "ground_state": {"method": "r²SCAN+rVV10", "program": "our DFT code", "energy_above_hull_meV_per_atom": 0, "magnetic_order": "none"}, "notes_on_the_results": {"notes": ["VASP then ran DD-RSH-CAM on two of the defect's structures and on the perfect cell, with the atoms held. Those are the states that were stable in r²SCAN or might become so, and the hybrid hasn't tested any other charge. The valence-band top is the perfect cell's highest level, moved by r²SCAN's step from its k-point to the true top, and the gap of 1.5 eV is DD-RSH-CAM's by our DFT code. These values leave out spin–orbit coupling, which narrows the ground state's gap by 0.02 eV. DD-RSH-CAM's share of exact exchange falls from 100% at short range to 12% at long range, which is the inverse of the crystal's electronic permittivity, and is half way between at 0.4 Å.", "As the Fermi level rises through the gap, the defect's charge seems to go from 0 to −2. (0/−2) isn't settled: at a charge of −1, its hole might trap itself in so polar a crystal, and no distortion that would trap it was calculated. Whatever that state's energy, the charges 0 and −2 cross 0.95 eV above the valence-band top and 0.54 eV below the conduction-band bottom. The charge of 0 may not be stable at all, since the state at a charge of −1 may lie lower. No positive state was found to be stable in the gap.", "Counting from the valence-band top, the study from r²SCAN+rVV10's energies, in HSE06's gap of 1.3 eV, has (0/−2) unsettled at 0.68 eV.", "At a charge of 0, one Se atom nearby moves 1.3 Å, to lie between two empty sites, and then has 2 Te at 2.62 to 3.11 Å. At a charge of −2, one Te atom nearby moves 2.3 Å, into the empty site, and then has 2 Se at 2.67 to 3.13 Å and 1 Te at 3.12 Å.", "At a charge of −2 it has in effect become Te on Se's site beside a vacancy of Te. No barrier to that change was calculated, so a plain vacancy may persist, with other levels. Only the nearest neighbours are listed, so longer bonds may be left out."]}, "run_times": {"this_property": ["Our DFT code, r²SCAN DFPT permittivity and Born charges with their ground state (20 atoms, 36 k-points, further k-points of its own for the field's response): 11 min on 4 vCPUs (AMD EPYC).", "Our DFT code, RPA@r²SCAN dielectric matrix at one q-point with its ground state (20 atoms, 2 k-points, 2,802 empty bands, 100 eV screening cutoff): 2.9 min on 16 vCPUs (AMD EPYC).", "Our DFT code, DD-RSH-CAM single point (20 atoms, 24 k-points): 5.6 min on 32 vCPUs (Intel Xeon).", "Our DFT code, DD-RSH-CAM's screened stand-in single point with band energies (20 atoms, 24 k-points, bands at 3 k-points): 8.4 min on 32 vCPUs (Intel Xeon).", "Our DFT code, r²SCAN single point (20 atoms, 18 k-points): 13 s on 4 vCPUs (Intel Xeon 6975P-C).", "Our DFT code, r²SCAN single point (20 atoms, 60 k-points): 12 s on 16 vCPUs (AMD EPYC).", "Our DFT code, r²SCAN single point with band energies, 4 runs (20 atoms): from 16 s (18 k-points, bands at 10 k-points) to 97 s (18 k-points, bands at 26 k-points) on 4 vCPUs, summing to 4.0 min.", "Our DFT code, HSE06 single point with band energies (20 atoms, 24 k-points, bands at 3 k-points): 6.1 min on 32 vCPUs (Intel Xeon).", "Our DFT code, r²SCAN DFPT Γ-point phonons, permittivity and Born charges with their ground state (20 atoms, 36 k-points, further k-points of its own for the field's response): 4.0 min on 16 vCPUs (AMD EPYC).", "pydefect, finite-size charge corrections, 17 runs: 2 to 3 s each on 4 vCPUs (AMD EPYC), summing to 40 s.", "Its runs, timed or not, include those on the perfect crystal, and the semilocal search for the defect's structures."]}}